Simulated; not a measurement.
{"formula": "Cs3YSc2Se6", "space_group": "C2/m", "property": "refractive index and optical absorption", "method": {"name": "r²SCAN+rVV10 by independent particles, moved to HSE06's gap, without excitons, local fields, phonons or spin–orbit coupling", "program": "dft", "known_error": "In our tests on 54 crystals with direct gaps over 1.2 eV, it missed the refractive index measured below the gap by 3% on average, while Abbe numbers were about a quarter too high, and absorption near the edge was often only half the measured."}, "notes": ["The onsets share the error of HSE06's gap. In our tests on 150 semiconductors to which it gave 1 to 4 eV, HSE06 missed the measured gap by 0.3 eV on average, and was up to about 1 eV too narrow in ionic ones.", "Coordinates of k are in the reciprocal axes of the conventional cell.", "The remaining notes are on the crystal's structure and ground state.", "The gap in r²SCAN+rVV10 is typically 20 to 30% too narrow, by our tests."], "caution": "Some of these results are doubtful; see the notes after them.", "values": {"refractive_index_at_long_wavelengths": 2.37, "electronic_permittivity": 5.6, "refractive_index_at_589_nm": 2.55, "refractive_index_at_589_nm_by_polarisation": {"perpendicular to the ab plane": 2.45, "along b": 2.6, "along a": 2.6}, "birefringence_at_long_wavelengths": 0.091, "birefringence_at_589_nm": 0.142, "abbe_number": null, "onset_of_direct_absorption_at_1_per_μm_eV": 3.16, "onset_above_band_gap_eV": 0.84, "onset_of_direct_absorption_at_10_per_μm_eV": 3.25, "direct_absorption_at_589_nm_per_μm": 0, "efficiency_of_an_ideal_solar_cell_0.5_μm_thick_by_direct_absorption_percent": 2.3}, "structure": {"cell": {"a": 7.071, "b": 12.244, "c": 8.593, "beta": 105.94}, "sites": [["Cs", "2a", 0, 0, 0], ["Cs", "4g", 0, 0.3363, 0], ["Y", "2d", 0, 0.5, 0.5], ["Sc", "4h", 0, 0.1669, 0.5], ["Se", "4i", 0.2146, 0, 0.68], ["Se", "8j", 0.2332, 0.3272, 0.6814]], "relaxed_in": "r²SCAN+rVV10", "starting_structure": "a calculated one from the Alexandria database"}, "ground_state": {"method": "r²SCAN+rVV10", "program": "dft", "energy_above_hull_meV_per_atom": 8, "magnetic_order": "none"}, "notes_on_the_results": {"notes": ["Every transition is moved up by 0.59 eV, which makes the least direct gap 2.87 eV, as in HSE06. The band gap in HSE06 is 2.32 eV, and without phonons nothing is absorbed between the two.", "The transition across r²SCAN+rVV10's least direct gap, at a point near k = (0.5, 0.28, −0.47), is forbidden or nearly so: its Kane energy 2|p|²/m is under 0.01 eV. The first transition at that point whose mean Kane energy is 1 eV or more lies 0.51 eV higher.", "The polarisations' onsets lie close together: their spread, from where one reaches 1 per μm to where all do, is 0.01 eV.", "Up to 10 eV, the mean ε₂, smoothed by 0.1 eV, has peaks of 7.3 at 3.5 eV, 5.3 at 4.7 eV, 7.2 at 5.4 eV and 7.1 at 7.0 eV.", "The mean index rises by 0.1813 from 656 to 486 nm, for an Abbe number of 8.6, which doesn't count, since with phonons the crystal would absorb some of that light across its indirect gap.", "Sunlight (AM1.5G) offers 8.7 mA/cm² above the band gap of 2.32 eV, of which a film 500 nm thick on a mirror, with no reflection at its front, absorbs 1.3 by direct transitions. With only the radiative loss of a perfect absorber with that gap, a film's efficiency would be 2.3%. With so indirect a gap a real film also absorbs with a phonon's help, as silicon does, and could be far more efficient.", "Spin–orbit coupling, which is left out, narrows the band gap by 0.15 eV, but hardly changes the least direct one."]}, "run_times": {"this_property": ["HSE06 single point with band energies (12 atoms, 30 k-points, bands at 5 k-points): 20 s on 16 vCPUs (AMD EPYC).", "r²SCAN+rVV10 single point with independent-particle optics (12 atoms, 48 k-points, 156 bands, k·p interpolation between the k-points): 80 s on 4 vCPUs (AMD EPYC).", "r²SCAN+rVV10 single point with independent-particle optics (12 atoms, 48 k-points, 1 k-point for the optics, 38 empty bands): 26 s on 4 vCPUs (AMD EPYC).", "Together these used 12 vCPU-minutes."]}}